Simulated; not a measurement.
{"formula": "CoNbTe2", "space_group": "Cmce", "property": "altermagnetism and spin splitting", "method": {"name": "r²SCAN+rVV10", "program": "The DFT code and BoltzTraP2 26.3.1", "known_error": "Its classing of a given order agreed with a second analysis for all 137 antiferromagnets in our tests, and r²SCAN overstated the largest splitting by 40% in the one metal that we set against photoemission (Yang et al., arXiv:2405.12575)."}, "notes": ["A mean splitting is over a k-mesh with points where symmetry allows no splitting, which in our tests made it typically 5% too low, and can hide most of a small one.", "The remaining notes are on the crystal's structure and ground state.", "A measured crystal that otherwise matches it is reported with a distortion to a lower symmetry, which the calculated one lacks.", "r²SCAN+rVV10 can give a metal moments that are too large, or that the real one lacks, and can choose the wrong order."], "caution": "Some of these results are doubtful; see the notes after them.", "values": {"is_altermagnet": true, "largest_spin_moment_within_a_sphere_μB": 1.18, "wave_type": "d", "mean_splitting_in_the_top_1_eV_of_filled_states_eV": 0.022, "mean_splitting_in_the_bottom_1_eV_of_empty_states_eV": 0.026, "largest_splitting_in_those_filled_states_eV": 0.121, "largest_spin_polarisation_of_a_current_percent": null, "is_clearly_below_other_sorts_of_order": false, "best_other_order_less_best_altermagnet_meV_per_magnetic_atom": 2.8}, "structure": {"cell": {"a": 7.863, "b": 14.681, "c": 6.292}, "sites": [["Co", "8f", 0, 0.0576, 0.1473], ["Nb", "8d", 0.2916, 0, 0], ["Te", "8e", 0.25, 0.1598, 0.25], ["Te", "8f", 0, 0.1106, 0.7544]], "relaxed_in": "r²SCAN+rVV10", "starting_structure": "a calculated one from the Materials Project"}, "ground_state": {"method": "r²SCAN+rVV10", "program": "dft", "energy_above_hull_meV_per_atom": 78, "magnetic_order": "antiferromagnetic"}, "notes_on_the_results": {"notes": ["In the calculated order, spins are parallel out to 2.51 Å, and opposed in all of the Co–Co pairs at 4.14 Å and in none at 4.75 Å. The real crystal's pattern can be another.", "It is an altermagnet, of d-wave type. No translation or inversion takes one spin's atoms to the other's, but a twofold rotation does. So the two spins' bands are split, with a sign that changes across two surfaces through Γ. Of the orders that were searched, the best that isn't an altermagnet lies within 4 meV per Co of it, which is too close to rank. That compares the best order of each sort on the structure and k-points of the search's rougher runs, and so leaves out what each gains by relaxing. The two oppose about the same shares of the near pairs of spins, so a list of orders by those shares may show them as one. An order that alternates from cell to cell is no altermagnet. For each of the 5 distinct ways to double the cell, the one that is most like this order was also run, with no atom moved from this order's own relaxed structure. The lowest of those, which alternates across the (010) planes, lies within 4 meV per Co of it, which is too close to rank. The energy that is given for the best other order counts the lowest of the doubled cells too.", "The splittings leave out spin–orbit coupling, and are between each band and the same band of the other spin at its k-point. The largest splitting found in the top 1 eV of the filled states is 0.12 eV, between −0.49 and −0.36 eV from the Fermi level, at a point near k = (0, 0.33, 0.25). Bands are paired in order of energy, which understates a splitting where they cross. By BoltzTraP2, at 300 K and with one relaxation time for both spins, a current is polarised by 2% at most, which is less than the k-mesh resolves. Here k is in the reciprocal axes of the conventional cell.", "The remaining notes are on the crystal's structure and ground state.", "The crystal lies 78 meV per atom above another structure of this formula, one built by analogy with a form of CoTaTe₂, in space group P3m1."]}, "run_times": {"this_property": ["BoltzTraP2, band interpolation and Boltzmann transport for one spin (16 atoms, 8 bands, 163 irreducible k-points): 2 s on 16 vCPUs (Intel Xeon).", "r²SCAN+rVV10 single point, 6 runs (spin-polarised): from 50 s (16 atoms, 192 k-points) to 95 s (32 atoms, 96 k-points) on 16 vCPUs (AMD EPYC), summing to 7.5 min.", "Together these used 2.0 vCPU-hours."]}}